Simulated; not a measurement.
{"formula": "MgB2O4", "space_group": "C2/c", "property": "band gap", "method": {"name": "HSE06, without phonons or spin–orbit coupling, but for the values that name the coupling", "program": "dft"}, "notes": ["Coordinates of k are in the reciprocal axes of the conventional cell."], "values": {"band_gap_eV": 8.75, "gap_type": "indirect", "valence_top_at": "zone-boundary point k = (0.5, 0.5, −0.5)", "conduction_bottom_at": "Γ", "least_direct_gap_eV": 8.99, "least_direct_gap_at": "Γ", "band_gap_with_spin_orbit_eV": 8.75}, "structure": {"cell": {"a": 9.274, "b": 5.597, "c": 4.439, "beta": 108.08}, "sites": [["Mg", "4e", 0, 0.1691, 0.25], ["B", "8f", 0.188, 0.392, 0.879], ["O", "8f", 0.1394, 0.4131, 0.538], ["O", "8f", 0.143, 0.151, 0.9774]], "relaxed_in": "r²SCAN", "starting_structure": "a calculated one from the Open Quantum Materials Database"}, "ground_state": {"method": "r²SCAN", "program": "dft", "energy_above_hull_meV_per_atom": 34, "band_gap_eV": 7.64, "magnetic_order": "none"}, "notes_on_the_results": {"notes": ["Spin–orbit coupling doesn't change the gap in r²SCAN on this structure, and so is taken not to change HSE06's."], "on_the_method": {"known_error": "In our tests on 19 crystals other than halides to which it gave over 6 eV, HSE06 missed the measured gap, mostly an edge of absorption, by 0.65 eV on average, and was usually too narrow."}}, "run_times": {"this_property": ["HSE06 single point with band energies (14 atoms, 60 k-points, bands at 3 k-points): 10 s on 16 vCPUs (Intel Xeon 6975P-C).", "r²SCAN+SOC single point with band energies (14 atoms, 80 k-points, with a search for the band edges over many further k-points): 8 s on 16 vCPUs (AMD EPYC).", "Together these used 4.8 vCPU-minutes.", "Of these, the runs added for a study of the band edges with spin–orbit coupling (methods run: r²SCAN+SOC) used 2.1 vCPU-minutes.", "A calculation may also rest on runs that weren't added for it."]}}